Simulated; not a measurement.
{"formula": "Na6Au2Ga", "space_group": "R-3m", "property": "plasma frequency and Fermi velocity", "method": {"name": "r²SCAN", "program": "The DFT code and BoltzTraP2 26.3.1", "known_error": "In our tests on 28 metals, its plasma frequencies missed the measured ones by 13% in the median and were mostly too high, most of all in the magnets Fe and FeSn, at 1.7 and 2.6 times the measured."}, "notes": ["BoltzTraP2 interpolated the bands from 728 irreducible k-points. The sums over the Fermi surface are at 300 K, without spin–orbit coupling. The plasma frequency is Drude's, unscreened. All electrons are taken to have one mean free path λ, which isn't calculated. Correlations that make electrons heavier are left out."], "values": {"plasma_frequency_eV": 3.97, "rms_fermi_velocity_1e5_m_per_s": 5.79, "resistivity_times_mean_free_path_1e-16_ohm_m2": 20.0, "lowest_plasma_frequency_eV": 3.65, "highest_plasma_frequency_eV": 4.54, "resistivity_times_mean_free_path_along_best_axis_1e-16_ohm_m2": 17.5, "resistivity_times_mean_free_path_along_worst_axis_1e-16_ohm_m2": 21.6}, "structure": {"cell": {"a": 5.194, "c": 29.008}, "sites": [["Na", "6c", 0, 0, 0.19], ["Na", "6c", 0, 0, 0.2999], ["Na", "6c", 0, 0, 0.4208], ["Au", "6c", 0, 0, 0.0858], ["Ga", "3a", 0, 0, 0]], "relaxed_in": "r²SCAN", "starting_structure": "a calculated one from the Alexandria database"}, "ground_state": {"method": "r²SCAN", "program": "dft", "energy_above_hull_meV_per_atom": 22, "magnetic_order": "none"}, "notes_on_the_results": {"notes": ["The plasma frequency is 3.65 eV in the ab plane and 4.54 along c, with a root mean square of 3.97. On their own k-mesh, these sums have 0.45 states per eV and atom at the Fermi level.", "The resistivity times λ is 21.6 × 10⁻¹⁶ Ω m² in the ab plane and 17.5 along c, with a harmonic mean of 20.0."]}, "run_times": {"this_property": ["r²SCAN single point with band energies (9 atoms, 242 k-points, bands at 48 k-points): 19 s on 4 vCPUs (Intel Xeon).", "r²SCAN single point with band energies, 6 runs (9 atoms, 242 k-points): from 7 s (bands at 132 k-points) to 47 s (bands at 728 k-points) on 16 vCPUs, summing to 2.2 min.", "BoltzTraP2, band interpolation and Boltzmann transport, 4 runs (9 atoms, 5 bands): from 7 s (132 irreducible k-points) to 14 s (48 irreducible k-points) on 4 vCPUs (Intel Xeon), summing to 39 s.", "Together these used 39 vCPU-minutes."]}}